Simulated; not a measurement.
{"formula": "Sr2EuRuO6", "space_group": "P2_1/c", "property": "Mössbauer parameters", "of": {"nucleus": "99Ru"}, "method": {"name": "r²SCAN", "program": "dft", "known_error": "In our tests its isomer shifts missed 11 measured ones by 0.06 mm/s on average, of a range of 1.9."}, "notes": ["The parameters are for atoms at rest. Velocities are for the γ ray of 89.4 keV. The coupling is eQVzz, for the excited level's tabulated quadrupole moment Q of +231 mb (Stone, IAEA, INDC(NDS)-0833, 2021).", "The hyperfine field rests on the calculated magnetic order, leaves out its orbital and dipolar parts, which can be as large, and isn't given as a value. In our tests on two oxides, with parallel spins, it was 0.9 and 2.9 times the measured one.", "The isomer shift is against Ru metal, from the density at the nucleus by a straight line that is fitted to the measured shifts of 11 sites. Four of those are complex ions, which we calculated in salts of our own choice. We haven't compared this nucleus's calculated couplings with measured ones.", "Spin–orbit coupling is left out, which can move the gradients at and beside Eu. In our tests it moved some heavy elements' by next to nothing, and Bi's in Bi₂Se₃ by over half.", "The gradients are those of the magnetic state, whose order, uneven filling of the orbitals or slight distortion can give a site a gradient or an asymmetry that the structure's symmetry forbids.", "The gradient at Ru depends on how its open d shell is filled, which spin–orbit coupling, left out here, can change. In our tests on four salts of Fe with nearly degenerate d orbitals, the splittings were mostly 1.6 to 3 times too large.", "The remaining notes are on the crystal's structure and ground state.", "r²SCAN puts Eu's filled 4f levels too high, which narrows the gap of a compound of divalent Eu or closes it, and its volume can be 5% too small. It also binds trivalent Eu too weakly, by about 0.6 eV for each Eu atom beyond its usual error, in our test against measurement.", "Beside the open 4f shell of trivalent Ce, Eu or Yb, the gap in r²SCAN usually opens at the 4f levels, and was 4 to 8 times too narrow in our tests on five oxides.", "r²SCAN can choose the wrong magnetic order, or give one to a crystal that really has none."], "caution": "The crystal's structure or ground state is in some doubt; see the notes after the results.", "structure": {"cell": {"a": 5.786, "b": 5.887, "c": 9.987, "beta": 124.62}, "sites": [["Sr", "4e", 0.2614, 0.0408, 0.7508], ["Eu", "2a", 0, 0, 0], ["Ru", "2d", 0.5, 0, 0.5], ["O", "4e", 0.191, 0.0223, 0.2695], ["O", "4e", 0.272, 0.6929, 0.0412], ["O", "4e", 0.3543, 0.2301, 0.0444]], "relaxed_in": "r²SCAN", "starting_structure": "a calculated one from the Open Quantum Materials Database"}, "values": {"sites": {"Ru": {"isomer_shift_mm_per_s": 0.07, "quadrupole_coupling_mm_per_s": -0.08, "Vzz_1e21_V_per_m2": -1.06, "asymmetry": 0.32, "Vzz_axis": "at 19° to its shortest bond (to O)", "contact_hyperfine_field_T": null}}}, "ground_state": {"method": "r²SCAN", "program": "dft", "energy_above_hull_meV_per_atom": 0, "magnetic_order": "antiferromagnetic"}, "notes_on_the_results": {"notes": ["At Ru the calculation gives a contact hyperfine field of size 48.2 T.", "By Löwdin's projections, Ru's d orbitals hold 5.93 electrons, and dxy + dx²−y² − (dxz + dyz)/2 − dz² is −0.01, with z along the axis of Vzz. These counts move charge from anions to cations, so they compare only between sites with like neighbours, and to about 0.03 electron. A positive imbalance makes Vzz more positive, but uneven p orbitals, which aren't counted, often outweigh it.", "The remaining notes are on the crystal's structure and ground state.", "Its Eu has a moment of about 6 μB, which marks it as trivalent, or nearly so. The real trivalent ion has no moment in its ground state, since its orbital moment, which is left out here, cancels its spin. r²SCAN also puts its one empty majority-spin 4f level at or just above the Fermi level, which closes any real gap or makes it far too narrow.", "The ground state leaves out spin–orbit coupling, which is strong on Ru, and can change or remove the moments, and with them the order and any gap."]}, "run_times": {"this_property": ["r²SCAN single point with electric field gradients (20 atoms, 150 k-points, spin-polarised): 67 s on 16 vCPUs (AMD EPYC).", "r²SCAN single point (20 atoms, 150 k-points, spin-polarised): 4.2 min on 16 vCPUs (Intel Xeon).", "Together these used 86 vCPU-minutes."]}}